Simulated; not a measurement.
{"formula": "Bi6WO12", "space_group": "R-3", "property": "Bader charges", "method": {"name": "r²SCAN, with Bader's analysis of the density", "program": "our DFT code", "known_error": "In our tests on over 100 crystals, our DFT code's and VASP's mean charges of an element differed by 0.01 e in the median, and by about 0.3 e at most, in perchlorates, where our DFT code's match a calculation with all the electrons."}, "notes": ["A Bader charge is not an oxidation state: in a salt it's usually smaller, and in an alloy it also counts how the atoms share the space.", "Our own script averages the atoms' charges, and gives any maximum of the density on a bond between two like atoms of a non-metal or metalloid to those atoms.", "The values leave out spin–orbit coupling.", "The remaining notes are on the crystal's structure and ground state.", "With spin–orbit coupling a gap in r²SCAN is usually too narrow, so it needn't be nearer the real one than the gap without."], "structure": {"cell": {"a": 10.446, "c": 9.353}, "sites": [["Bi", "18f", 0.0466, 0.2374, 0.6599], ["W", "3a", 0, 0, 0], ["O", "18f", 0.041, 0.1686, 0.8835], ["O", "18f", 0.0394, 0.1994, 0.3861]], "relaxed_in": "r²SCAN", "starting_structure": "a calculated one from the Alexandria database"}, "values": {"mean_charges_e": {"Bi": 1.96, "W": 3.14, "O": -1.24}, "mean_basin_volumes_Å3": {"Bi": 19.1, "W": 8.8, "O": 14.3}}, "ground_state": {"method": "r²SCAN", "program": "our DFT code", "energy_above_hull_meV_per_atom": 13, "magnetic_order": "none"}, "notes_on_the_results": {"notes": ["The remaining notes are on the crystal's structure and ground state.", "Without spin–orbit coupling, a wide gap in r²SCAN of an oxide of Bi is typically within about 10% of the measured edge of absorption."]}, "run_times": {"this_property": ["Our DFT code, r²SCAN single point with Bader charges (19 atoms, 144 k-points): 5 s on 16 vCPUs (AMD EPYC)."]}}